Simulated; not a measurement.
{"formula": "ZrPd2Al5", "space_group": "I4/mmm", "property": "plasma frequency and Fermi velocity", "method": {"name": "r²SCAN", "program": "The DFT code and BoltzTraP2 26.3.1", "known_error": "In our tests on 28 metals, its plasma frequencies missed the measured ones by 13% in the median and were mostly too high, most of all in the magnets Fe and FeSn, at 1.7 and 2.6 times the measured."}, "notes": ["BoltzTraP2 interpolated the bands from 161 irreducible k-points. The sums over the Fermi surface are at 300 K, without spin–orbit coupling. The plasma frequency is Drude's, unscreened. All electrons are taken to have one mean free path λ, which isn't calculated. Correlations that make electrons heavier are left out."], "values": {"plasma_frequency_eV": 3.98, "rms_fermi_velocity_1e5_m_per_s": 7.24, "resistivity_times_mean_free_path_1e-16_ohm_m2": 23.2, "lowest_plasma_frequency_eV": 2.69, "highest_plasma_frequency_eV": 4.49, "resistivity_times_mean_free_path_along_best_axis_1e-16_ohm_m2": 18.6, "resistivity_times_mean_free_path_along_worst_axis_1e-16_ohm_m2": 46.2}, "structure": {"cell": {"a": 4.097, "c": 15.036}, "sites": [["Zr", "2a", 0, 0, 0], ["Pd", "4e", 0, 0, 0.2369], ["Al", "2b", 0, 0, 0.5], ["Al", "8g", 0, 0.5, 0.139]], "relaxed_in": "r²SCAN", "starting_structure": "a calculated one, made by putting other elements into a structure from the Materials Project or the Crystallography Open Database and relaxing it with the learned potential PET-OMat"}, "ground_state": {"method": "r²SCAN", "program": "dft", "energy_above_hull_meV_per_atom": 0, "magnetic_order": "none"}, "notes_on_the_results": {"notes": ["The plasma frequency is 4.49 eV in the ab plane and 2.69 along c, with a root mean square of 3.98. On their own k-mesh, these sums have 0.18 states per eV and atom at the Fermi level.", "The resistivity times λ is 18.6 × 10⁻¹⁶ Ω m² in the ab plane and 46.2 along c, with a harmonic mean of 23.2."]}, "run_times": {"this_property": ["r²SCAN single point with band energies, 2 runs (8 atoms, 400 k-points): 11 s (bands at 65 k-points) and 14 s (bands at 161 k-points) on 4 vCPUs (AMD EPYC).", "r²SCAN single point with band energies (8 atoms, 400 k-points, bands at 320 k-points): 10 s on 16 vCPUs (AMD EPYC).", "BoltzTraP2, band interpolation and Boltzmann transport, 2 runs (8 atoms, 4 bands): 7 s (65 irreducible k-points) and 7 s (161 irreducible k-points) on 4 vCPUs (AMD EPYC).", "Together these used 5.3 vCPU-minutes."]}}